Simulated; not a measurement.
{"guest": "Pd", "face": "γ-TiAl(110)", "about": "Pd in place of Ti, from the face inwards. That bears on whether it gathers at the face of a growing film of TiAl, or is buried in it. The face was cut from the crystal with a = 2.81, c = 4.06 Å, with Al outermost. Its indices are those of the usual four-atom cell, whose a is √2 times that one. In r²SCAN+rVV10 a thinner clean slab has a lower magnetic state, which isn't used.", "method": "Plane-wave PAW DFT in VASP 6.6.1, with its usual datasets at 450 eV. rev-vdW-DF2 made the structures, from the proposals of the learned potential PET-MAD. RPBE, BEEF-vdW and r²SCAN+rVV10 are single points on those, with all lengths scaled to each one's own lattice. The face is an ideal one, in a small cell with no other defect, and energies are electronic unless they say otherwise. The slab is Al30Ti24, 11.2 Å thick with its lowest 18 atoms held, in a cell of 0.68 nm² by 24.7 Å. Its k-mesh is 3×3 for structures and 4×4 shifted for energies, which are extrapolated from a Gaussian smearing of 0.2 eV, and have a dipole correction. The slab's runs have no spin, and each state was tested for a magnet from one start in rev-vdW-DF2. Against rev-vdW-DF2's, lengths are +1.2% in RPBE, +0.4% in BEEF-vdW, +0.0% in r²SCAN+rVV10. The guest is counted from solid Pd, and the atom that it replaces from solid Ti, which needn't be in equilibrium with this compound.", "search": "One Ti atom was replaced in each of 2 of its planes. At each site, PET-MAD relaxed 32 starts up to 1.5 Å off the site, and DFT the lowest one or two that stayed within 2.4 Å of it and left the other atoms on theirs. Any structure in which whole planes of the film had slid was set aside, even if lower, since these values are for the unfaulted film. The guest may be lower between the atoms, on top of the face, or where a neighbour has filled the site, none of which is sought here, and nor is any barrier.", "known_errors": ["Our check against measurements, mostly quoted ones, had only lone atoms in pure metals, with no halogen and only two on a lattice site. It added the interstitials' zero-point energies. For the deepest H's energy against the enthalpy of solution in the bulk, in 14 cases (H), rev-vdW-DF2 was off by a mean 0.11 eV (24% of their mean size), and by 21% in the changes between them, which met our mark. The first figure is 42% in RPBE, 52% in BEEF-vdW and 23% in r²SCAN+rVV10. For the face's state against the deepest, beside the enthalpy of segregation, in 15 cases (C, S, Si and H), rev-vdW-DF2 was off by a mean 0.29 eV (23% of their mean size), and by 56% in the changes between them, which missed our mark. The first figure is 25% in RPBE, 25% in BEEF-vdW and 30% in r²SCAN+rVV10. Those on a lattice site were off by 0.70 eV (50%) and 0.75 eV (79%), against measurements that we had marked beforehand as weak.", "In random samples, the differences between a case's states and tops moved by a mean 0.01 eV (1% of their mean size) and at most 0.10 eV, in 174 cases, with two more k-points each way in rev-vdW-DF2. Lone atoms' formation energies then moved by a mean 0.01 eV (1% of their mean size) and at most 0.14 eV, in 171 cases. The Bader charges' grid wasn't tested.", "Our DFT code, a second code with its own datasets, differed on the energies between states and tops by a mean 0.02 eV (1% of their mean size) and at most 0.14 eV, in 122 cases, and in r²SCAN+rVV10 by a mean 0.02 eV (1% of their mean size) and at most 0.15 eV, in 122 cases. It didn't repeat the formation energies.", "On lattice sites, a larger slab moved those differences in rev-vdW-DF2 by a mean 0.11 eV (13% of their mean size) and at most 0.53 eV, in 18 cases, and the formation energies by a mean 0.09 eV (5% of their mean size) and at most 0.59 eV, in 20 cases.", "Between the atoms, a larger slab moved those differences in rev-vdW-DF2 by a mean 0.08 eV (4% of their mean size) and at most 0.37 eV, in 9 cases, and the formation energies by a mean 0.05 eV (4% of their mean size) and at most 0.20 eV, in 9 cases.", "With three times the starts, on the same potential, 1 of 119 states and 1 of 15 tops were new or over 0.05 eV lower."], "sites": [{"site_under_the_outermost_atoms_Å": 1.3, "the_guest_lies": "in the site", "formation_energy_eV": {"rev-vdW-DF2": -0.61, "RPBE": -0.62, "BEEF-vdW": -0.54, "r²SCAN+rVV10": -0.5, "range": "0.12 eV, 21% of their mean size", "signs": "agree"}, "energy_over_that_at_4.2_Å_eV": {"rev-vdW-DF2": -0.21, "RPBE": -0.2, "BEEF-vdW": -0.21, "r²SCAN+rVV10": -0.19, "range": "0.02 eV, 10% of their mean size", "signs": "agree"}, "in_rev-vdW-DF2": {"move_off_the_site_Å": 0.17, "height_over_the_clean_face's_outermost_atoms_Å": -1.15, "nearest_neighbours_Å": {"Al": [2.64, 2.64, 2.67, 2.67, 2.91, 2.92, 2.93, 2.93], "Ti": [2.84, 2.84, 2.92]}, "bader_charge_e": -1.83, "largest_move_of_a_film_atom_Å": 0.12, "it_and_its_neighbours_Å": "Pd 0.00 0.00 -1.15; Al 2.31 -0.62 -0.02; Al -2.31 0.62 -0.02; Al 1.44 1.95 -0.04; Al -1.44 -1.95 -0.04; Ti 0.93 -2.67 -1.41; Ti -0.93 2.67 -1.41; Al 2.36 -0.66 -2.72; Al -2.36 0.66 -2.72; Ti 0.00 0.00 -4.07; Al 1.46 1.99 -2.72; Al -1.46 -1.99 -2.72"}}, {"site_under_the_outermost_atoms_Å": 4.2, "the_guest_lies": "in the site", "formation_energy_eV": {"rev-vdW-DF2": -0.39, "RPBE": -0.42, "BEEF-vdW": -0.32, "r²SCAN+rVV10": -0.32, "range": "0.10 eV, 28% of their mean size", "signs": "agree"}, "in_rev-vdW-DF2": {"move_off_the_site_Å": 0.08, "height_over_the_clean_face's_outermost_atoms_Å": -4.07, "nearest_neighbours_Å": {"Al": [2.76, 2.76, 2.77, 2.77, 2.83, 2.84, 2.84, 2.84], "Ti": [2.81, 2.81, 2.81, 2.86]}, "bader_charge_e": -1.7, "largest_move_of_a_film_atom_Å": 0.1, "it_and_its_neighbours_Å": "Pd 0.00 0.00 -4.07; Al 2.34 -0.65 -2.75; Al -2.34 0.65 -2.75; Al 1.43 1.97 -2.76; Al -1.44 -1.97 -2.76; Ti 0.93 -2.65 -4.16; Ti -0.94 2.65 -4.16; Ti 0.00 0.00 -1.26; Al 2.34 -0.65 -5.54; Al -1.44 -1.96 -5.52; Al 1.44 1.97 -5.52; Al -2.34 0.66 -5.54; Ti 0.00 0.00 -6.94"}}], "run_times": ["rev-vdW-DF2 single points on a crystal at several volumes in VASP, 3 runs (1 to 2 atoms): 267 to 539 s each on 16 vCPUs (AMD EPYC, Intel Xeon).", "RPBE single points on a crystal at several volumes in VASP, 3 runs (1 to 2 atoms): 25 to 63 s each on 16 vCPUs (AMD EPYC).", "BEEF-vdW single points on a crystal at several volumes in VASP, 3 runs (1 to 2 atoms): 225 to 542 s each on 16 vCPUs (AMD EPYC, Intel Xeon).", "r²SCAN+rVV10 single points on a crystal at several volumes in VASP, 3 runs (1 to 2 atoms): 84 to 160 s each on 16 vCPUs (AMD EPYC).", "a search with the learned potential PET-MAD, 3 runs (54 atoms): 42 to 79 s each on 16 vCPUs (AMD EPYC).", "rev-vdW-DF2 relaxation of a slab in VASP, with the learned potential PET-MAD choosing the steps, 4 runs (54 atoms): 562 to 1,012 s each on 16 vCPUs (AMD EPYC, Intel Xeon).", "rev-vdW-DF2 single point on a slab in VASP, with Bader's charges by critic2, 3 runs (54 atoms): 550 to 840 s each on 16 vCPUs (AMD EPYC).", "RPBE, BEEF-vdW and r²SCAN+rVV10 single points on a slab in VASP, 3 runs (54 atoms): 2,292 to 3,533 s each on 16 vCPUs (AMD EPYC).", "rev-vdW-DF2 test for spin in VASP, 3 runs (54 atoms): 1,442 to 1,916 s each on 16 vCPUs (AMD EPYC, Intel Xeon)."]}